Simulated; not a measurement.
{"formula": "La5Mg8Sn8", "space_group": "C2/m", "property": "electric field gradients and quadrupole couplings", "method": {"name": "r²SCAN", "program": "dft", "known_error": "In our tests on 74 crystals, 83 quadrupole couplings of various elements lay typically 10% from the measured ones, and within 25% four times in five, though small ones can be far off."}, "notes": ["The gradients are for atoms at rest. Vzz is the tensor's principal value of largest size. A coupling is the size of eQVzz/h, for the isotope's tabulated quadrupole moment Q (Stone, IAEA, INDC(NDS)-0833, 2021). A site's number counts its element's sites in the structure's order.", "Spin–orbit coupling is left out, which can move the gradients at and beside Sn. In our tests it moved some heavy elements' by next to nothing, and Bi's in Bi₂Se₃ by over half."], "caution": "Some of these results are doubtful; see the notes after them.", "structure": {"cell": {"a": 17.597, "b": 4.818, "c": 14.045, "beta": 92.59}, "sites": [["La", "2a", 0, 0, 0], ["La", "4i", 0.3939, 0, 0.2497], ["La", "4i", 0.4036, 0, 0.5651], ["Mg", "4i", 0.0724, 0, 0.2522], ["Mg", "4i", 0.2007, 0, 0.5675], ["Mg", "4i", 0.2844, 0, 0.7692], ["Mg", "4i", 0.319, 0, 0.9935], ["Sn", "4i", 0.0389, 0, 0.5938], ["Sn", "4i", 0.1629, 0, 0.8931], ["Sn", "4i", 0.2243, 0, 0.3618], ["Sn", "4i", 0.4385, 0, 0.8496]], "relaxed_in": "r²SCAN", "starting_structure": "a guess, made by putting other elements into another crystal's structure, and relaxing or resizing it with learned potentials"}, "values": {"sites": {"La1": {"Vzz_1e21_V_per_m2": -2.26, "asymmetry": 0.19, "Vzz_axis": "at 31° to its shortest bond (to Sn)", "isotope": "139La", "quadrupole_coupling_size_MHz": 11.3, "highest_NQR_line_MHz": 2.4}, "La2": {"Vzz_1e21_V_per_m2": 1.04, "asymmetry": 0.91, "Vzz_axis": "along b", "isotope": "139La", "quadrupole_coupling_size_MHz": 5.19, "highest_NQR_line_MHz": 1.01}, "La3": {"Vzz_1e21_V_per_m2": 7.16, "asymmetry": 0.12, "Vzz_axis": "at 66° to its shortest bond (to Sn)", "isotope": "139La", "quadrupole_coupling_size_MHz": 35.7, "highest_NQR_line_MHz": 7.64}, "Mg1": {"Vzz_1e21_V_per_m2": 1.4, "asymmetry": 0.75, "isotope": "25Mg", "quadrupole_coupling_size_MHz": 6.72, "highest_NQR_line_MHz": 1.85}, "Mg2": {"Vzz_1e21_V_per_m2": -0.49, "asymmetry": 0.46, "isotope": "25Mg", "quadrupole_coupling_size_MHz": 2.34, "highest_NQR_line_MHz": 0.677}, "Mg3": {"Vzz_1e21_V_per_m2": -1.38, "asymmetry": 0.92, "isotope": "25Mg", "quadrupole_coupling_size_MHz": 6.66, "highest_NQR_line_MHz": 1.78}, "Mg4": {"Vzz_1e21_V_per_m2": 0.43, "asymmetry": 0.04, "isotope": "25Mg", "quadrupole_coupling_size_MHz": 2.07, "highest_NQR_line_MHz": 0.622}, "Sn1": {"Vzz_1e21_V_per_m2": 15.8, "asymmetry": 0.45}, "Sn2": {"Vzz_1e21_V_per_m2": -5.46, "asymmetry": 0.66}, "Sn3": {"Vzz_1e21_V_per_m2": -8.42, "asymmetry": 0.65}, "Sn4": {"Vzz_1e21_V_per_m2": 5.82, "asymmetry": 0.41}}}, "ground_state": {"method": "r²SCAN", "program": "dft", "energy_above_hull_meV_per_atom": 1, "magnetic_order": "none"}, "notes_on_the_results": {"notes": ["At Mg1, Mg2, Mg3, Mg4, Sn1, Sn2, Sn3 and Sn4, a coarser mesh of k-points may change the gradient by up to a quarter, or by 0.04 × 10²¹ V/m² where it is small.", "Where the asymmetry is near 1, Vzz's sign and axis say little."]}, "run_times": {"this_property": ["r²SCAN single point with electric field gradients, 2 runs (21 atoms): 26 s (160 k-points) and 49 s (405 k-points) on 16 vCPUs (AMD EPYC)."]}}